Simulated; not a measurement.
{"property": "binding energies and charge levels of a defect pair", "host": "4H-SiC", "formula": "SiC", "space_group": "P6_3mc", "defect": "B on a site of C next to S on a site of C", "symbol": "B_C–S_C", "method": "The defects' values and the gaps are calculated by DFT, and not measured. The main ones are the hybrid HSE06's, with r²SCAN's beside them where those were obtained. The program is the DFT code, a plane-wave PAW code, at 420 eV, with one mean-value k-point in each supercell. In every functional the cell is held at r²SCAN's lattice, and the host's sites and the distances between them are r²SCAN's. At each charge r²SCAN relaxed many starts in the small cell (sites, bonds made or broken, spins and random moves), and the best of those in the main cell. HSE06 then relaxed the best few at the charges that might be stable, with further starts where a carrier might settle on one atom. In the main cell the lowest states' energies add r²SCAN's change from that k-point to a 2×2×2 mesh. Charged cells have Kumagai and Oba's correction (Phys. Rev. B 89, 195205), by our own code, with the static permittivity. Band edges are the perfect crystal's in the same functional, a hybrid's from a coarse mesh plus r²SCAN's change to a fine one, and they aren't shifted to the measured gap. As a check of the size, r²SCAN's lowest structures were relaxed again in the large cell. There is no spin–orbit coupling, dispersion term or vibrational energy. Each run's spin is collinear and fixed. Open shells with no net spin were tried only on dangling bonds in a covalent crystal, or where some moments had turned over by themselves. Holes on separate anions were mostly tried only with parallel spins, so their net spin is undecided.", "known_error": "Against 60 measured levels of pairs, most of them in Si and none a deep one in an oxide, this method's HSE06 missed by 0.09 eV on average and by at most 0.42, so close levels or spins may be in the wrong order, and 14 of the 60 came out metastable or at or beyond a band's edge. Against 18 measured binding energies HSE06 missed by 0.21 eV on average and by at most 0.74, nearly always binding too strongly. Other functionals' values weren't checked against measurements. Levels in wide-gap oxides and nitrides are probably less sure, since they move with the share of exact exchange. The large cell moved about 95% of r²SCAN's levels and bindings by 0.09 eV or less, though it tends to move a layered host's further. Searching 61 defects again, with three times the random moves, found a lower state in HSE06 for 5 of them, by 0.2 to 0.5 eV, and at 7 of 183 stable charges.", "definitions": "The two parts are nearest neighbours of their kinds of site, and an interstitial lies beside its partner or on an atom beside it. A binding energy is the separate parts' energy less the pair's, so it's positive where they attract. At a fixed charge the parts share it in the cheapest way that their counted states allow, which may leave a hole (h⁺) or an electron (e⁻) to the crystal. At a given Fermi level each has its own stable charge, and electrons come and go at that level. A neutral defect is the lowest of its neutral state and its charged ones with their carriers given to the crystal, at the band's edge or self-trapped. Each charge has the lowest sites, shape and spin that were found for it, so a level may join states on unlike sites. Levels are thermodynamic. Stable charges, structures and unlabelled values are HSE06's. A level at or just beyond an edge is of a localised state, and may lie inside the real gap, above all where HSE06's is too narrow. Another functional's values are for the same charges, from its own valence band, and may lie outside its own gap. They're left out where no such state was obtained in it, or its lowest isn't counted. A state isn't counted if a carrier has over 30% of its weight spread on the far half of the atoms, so shallow, hydrogen-like levels are missing, and such a donor or acceptor shows as charged across the gap. Nor is one in which the host breaks down at an extreme charge, by joining its anions with more holes than the parts bring or by further atoms leaving their sites, though most that have a milder charge's shape do count, as do most pairs with v_O at +2. Such states weren't searched in full. A state's energy is its cell's less the perfect cell's, with its electrons exchanged at the valence band's top and no reservoir for its atoms. Its nearest atoms are in Å from its middle. An atom's moment is the spin in its share of the cell, which can be a neighbour's dangling bond's. A small v is a vacancy.", "notes_with_values_in_HSE06_unless_they_name_another_method": [], "band_gap_eV": {"HSE06": 3.14, "r2SCAN": 2.6}, "binding_energies": {"at_fixed_charge": [{"reaction": "B_C(-1) + S_C(+2) → B_C–S_C(+1)", "binding_eV": {"HSE06": 1.0, "r2SCAN": 1.0, "r2SCAN_in_the_large_cell": 0.98}}, {"reaction": "B_C(-1) + S_C(+1) → B_C–S_C(0)", "binding_eV": {"HSE06": 0.63, "r2SCAN": 0.63, "r2SCAN_in_the_large_cell": 0.64}}, {"reaction": "B_C(-1) + S_C(0) → B_C–S_C(-1)", "binding_eV": {"HSE06": 0.34, "r2SCAN": 0.34, "r2SCAN_in_the_large_cell": 0.36}}], "by_fermi_level_in_HSE06": [{"fermi_level": "the valence band's top", "reaction": "B_C(+1) + S_C(+2) + 2 e⁻ → B_C–S_C(+1)", "binding_eV": {"HSE06": 0.31}}, {"fermi_level": "mid-gap", "reaction": "B_C(-1) + S_C(+2) → B_C–S_C(+1)", "binding_eV": {"HSE06": 1.0}}, {"fermi_level": "the conduction band's bottom", "reaction": "B_C(-1) + S_C(0) → B_C–S_C(-1)", "binding_eV": {"HSE06": 0.34}}], "between_neutral_defects_in_HSE06": {"binding_eV": {"HSE06": 2.81}, "with_their_carriers_in_the_crystal": []}, "further_apart_in_r2SCAN": {"charge": 1, "about": "Some pairings beyond nearest neighbours, on the nearest pair's kinds of site, each relaxed once at its spin, with no search. A negative energy means that it's bound more strongly.", "pairings": [{"sites_apart_Å": 4.35, "energy_above_the_nearest_pair_eV": {"r2SCAN": 0.3}}, {"sites_apart_Å": 4.35, "energy_above_the_nearest_pair_eV": {"r2SCAN": 0.31}}, {"sites_apart_Å": 4.36, "energy_above_the_nearest_pair_eV": {"r2SCAN": 0.28}}, {"sites_apart_Å": 4.36, "energy_above_the_nearest_pair_eV": {"r2SCAN": 0.29}}]}}, "stable_charges_in_HSE06": [1, 0, -1], "charge_transition_levels": [{"transition": "(+1/0)", "above_valence_band_eV": {"HSE06": 2.94, "r2SCAN": 2.45, "r2SCAN_in_the_large_cell": 2.42}, "below_conduction_band_in_HSE06_eV": 0.2}, {"transition": "(0/-1)", "above_valence_band_eV": {"HSE06": 3.06, "r2SCAN": 2.64, "r2SCAN_in_the_large_cell": 2.61}, "below_conduction_band_in_HSE06_eV": 0.08}], "parts_alone": {"B_C": {"stable_charges_in_HSE06": [1, 0, -1], "charge_transition_levels": [{"transition": "(+1/0)", "above_valence_band_eV": {"HSE06": 0.09, "r2SCAN": -0.1, "r2SCAN_in_the_large_cell": -0.04}, "below_conduction_band_in_HSE06_eV": 3.05}, {"transition": "(0/-1)", "above_valence_band_eV": {"HSE06": 0.6, "r2SCAN": 0.34, "r2SCAN_in_the_large_cell": 0.31}, "below_conduction_band_in_HSE06_eV": 2.54}]}, "S_C": {"stable_charges_in_HSE06": [2, 1, 0], "charge_transition_levels": [{"transition": "(+2/+1)", "above_valence_band_eV": {"HSE06": 2.57, "r2SCAN": 2.08, "r2SCAN_in_the_large_cell": 2.08}, "below_conduction_band_in_HSE06_eV": 0.57}, {"transition": "(+1/0)", "above_valence_band_eV": {"HSE06": 2.77, "r2SCAN": 2.35, "r2SCAN_in_the_large_cell": 2.34}, "below_conduction_band_in_HSE06_eV": 0.37}]}}, "states": [{"method": "HSE06, with r²SCAN's change to the finer mesh in its energy", "charge": 3, "stable_for_fermi_levels_eV": null, "net_spin_μB": 2, "structure": "One B lies on a 4-fold site of C, with 4 Si at 1.91 to 2.04 Å. One S lies on a 4-fold site of C, with 4 Si at 2.18 to 2.19 Å. Those two atoms are 3.07 Å apart. Its largest moments, in μB, are 0.60 on B and 0.10 on Si.", "energy_eV": {"HSE06": -554.695}, "of_which_Kumagai_Oba_correction_eV": 1.583}, {"method": "HSE06, with r²SCAN's change to the finer mesh in its energy", "charge": 2, "stable_for_fermi_levels_eV": null, "net_spin_μB": 1, "structure": "One B lies on a 4-fold site of C, with 4 Si at 1.89 to 2.00 Å. One S lies on a 4-fold site of C, with 4 Si at 2.18 to 2.19 Å. Those two atoms are 3.11 Å apart. Its largest moments, in μB, are 0.32 on B.", "energy_eV": {"HSE06": -555.324}, "of_which_Kumagai_Oba_correction_eV": 0.758}, {"method": "HSE06, with r²SCAN's change to the finer mesh in its energy", "charge": 1, "stable_for_fermi_levels_eV": [0.0, 2.94], "net_spin_μB": 0, "structure": "One B lies on a 4-fold site of C, with 4 Si at 1.87 to 1.92 Å. One S lies on a 4-fold site of C, with 4 Si at 2.17 to 2.20 Å. Those two atoms are 3.13 Å apart.", "energy_eV": {"HSE06": -555.522}, "of_which_Kumagai_Oba_correction_eV": 0.224, "nearest_atoms": ["B 0.00 0.89 1.29", "S 0.00 -0.89 -1.29", "Si 0.00 1.18 -0.56", "Si 1.58 0.00 1.90", "Si -1.58 0.00 1.90", "Si 0.00 2.71 1.91", "Si 0.00 -0.89 -3.46", "Si 1.77 -1.91 -0.53", "Si -1.78 -1.91 -0.54"], "next_state_found": {"method": "HSE06, with r²SCAN's change to the finer mesh in its energy", "higher_by_eV": {"HSE06": 0.03}, "net_spin_μB": 0, "structure": "One B lies on a 4-fold site of C, with 4 Si at 1.87 to 1.92 Å. One S lies on a 4-fold site of C, with 4 Si at 2.16 to 2.20 Å. Those two atoms are 3.12 Å apart."}}, {"method": "HSE06, with r²SCAN's change to the finer mesh in its energy", "charge": 0, "stable_for_fermi_levels_eV": [2.94, 3.06], "net_spin_μB": 1, "structure": "One S lies on a 4-fold site of C, with 4 Si at 2.16 to 2.30 Å. One B lies on a 4-fold site of C, with 4 Si at 1.87 to 1.92 Å. Those two atoms are 3.17 Å apart. Its largest moments, in μB, are 0.24 on Si.", "energy_eV": {"HSE06": -552.58}, "of_which_Kumagai_Oba_correction_eV": 0, "nearest_atoms": ["S -0.79 0.48 1.29", "B 0.79 -0.48 -1.29", "Si -0.80 0.44 -0.91", "Si 0.77 -2.28 -0.64", "Si 2.34 0.44 -0.64", "Si 0.77 -0.47 -3.21", "Si -2.53 -0.59 1.97", "Si 0.98 -0.59 1.95", "Si -0.78 2.65 2.05"], "next_state_found": {"method": "HSE06, with r²SCAN's change to the finer mesh in its energy", "higher_by_eV": {"HSE06": 0.02}, "net_spin_μB": 1, "structure": "One S lies on a 4-fold site of C, with 4 Si at 2.16 to 2.33 Å. One B lies on a 4-fold site of C, with 4 Si at 1.87 to 1.92 Å. Those two atoms are 3.13 Å apart. Its largest moments, in μB, are 0.26 on Si."}}, {"method": "HSE06, with r²SCAN's change to the finer mesh in its energy", "charge": -1, "stable_for_fermi_levels_eV": [3.06, 3.14], "net_spin_μB": 0, "structure": "One S lies on a 4-fold site of C, with 4 Si at 2.14 to 2.47 Å. One B lies on a 4-fold site of C, with 4 Si at 1.87 to 1.92 Å. Those two atoms are 3.18 Å apart. Of the host's other atoms, these have drawn together: Si–Si from 3.08 to 2.51 Å, Si–Si from 3.08 to 2.52 Å and Si–Si from 3.08 to 2.51 Å.", "energy_eV": {"HSE06": -549.52}, "of_which_Kumagai_Oba_correction_eV": 0.051, "nearest_atoms": ["S -0.79 0.49 1.29", "B 0.79 -0.49 -1.29", "Si -0.80 0.43 -0.89", "Si 0.77 -2.29 -0.64", "Si 2.33 0.43 -0.64", "Si 0.77 -0.48 -3.21", "Si -2.51 -0.59 1.96", "Si 0.97 -0.60 1.94", "Si -0.78 2.82 2.11"], "next_state_found": {"method": "HSE06, with r²SCAN's change to the finer mesh in its energy", "higher_by_eV": {"HSE06": 0.07}, "net_spin_μB": 0, "structure": "One S lies on a 4-fold site of C, with 4 Si at 2.16 to 2.45 Å. One B lies on a 4-fold site of C, with 4 Si at 1.87 to 1.93 Å. Those two atoms are 3.20 Å apart. Of the host's other atoms, these have drawn together: Si–Si from 3.08 to 2.50 Å, Si–Si from 3.08 to 2.51 Å and Si–Si from 3.08 to 2.53 Å."}}, {"method": "HSE06, with r²SCAN's change to the finer mesh in its energy", "charge": -2, "stable_for_fermi_levels_eV": null, "net_spin_μB": 1, "structure": "One B lies on a 4-fold site of C, with 4 Si at 1.88 to 1.91 Å. One S lies on a 4-fold site of C, with 4 Si at 2.15 to 2.48 Å. Those two atoms are 3.20 Å apart. Of the host's other atoms, these have drawn together: Si–Si from 3.08 to 2.52 Å, Si–Si from 3.08 to 2.53 Å and Si–Si from 3.08 to 2.53 Å. Its largest moments, in μB, are 0.19 on Si.", "energy_eV": {"HSE06": -545.857}, "of_which_Kumagai_Oba_correction_eV": 0.355}], "search": {"charges_tried": [-3, -2, -1, 0, 1, 2, 3, 4, 5], "r2SCAN_relaxations_in_the_small_cell": 516, "r2SCAN_relaxations_in_the_main_cell": 46, "HSE06_relaxations": 22}, "host_crystal": {"lattice": "relaxed in r²SCAN", "primitive_cell_Å": ["3.0775 0.0000 0.0000", "-1.5388 2.6652 0.0000", "0.0000 0.0000 10.0765"], "atoms_Å": ["Si 0.0000 0.0000 10.0762", "Si 0.0000 0.0000 5.0380", "Si 0.0000 1.7768 2.5194", "Si 1.5388 0.8884 7.5577", "C 0.0000 0.0000 1.8885", "C 0.0000 0.0000 6.9268", "C 0.0000 1.7768 4.4143", "C 1.5388 0.8884 9.4526"], "static_permittivity_in_r2SCAN_xx_yy_zz": [9.7, 9.7, 10.4], "supercells": {"small": {"atoms": 96, "nearest_image_Å": 10.7}, "main": {"atoms": 160, "nearest_image_Å": 12.3, "matrix": [[0, 4, 0], [2, -1, -1], [-5, -2, 0]], "k_point": [0.188, 0.145, 0.25]}, "large": {"atoms": 320, "nearest_image_Å": 15.9}}}, "run_times": ["search of many r²SCAN relaxations, four at a time, in the small cell, 13 runs (96 atoms): 532 to 1,028 s each on 16 vCPUs (AMD EPYC).", "r²SCAN relaxation, in the main cell, 51 runs: 28 to 131 s each on 8 vCPUs (AMD EPYC, Intel Xeon).", "HSE06 band edges, in the primitive cell (8 atoms): 8 s on 32 vCPUs (AMD EPYC).", "r²SCAN band edges, in the primitive cell, 2 runs (8 atoms): 6 to 10 s each on 32 vCPUs (AMD EPYC).", "HSE06 relaxation, in the main cell, 23 runs: 5 to 11 s each on one H100.", "r²SCAN single point, in the main cell on 2×2×2 k-points, 42 runs: 30 to 111 s each on 16 vCPUs (AMD EPYC, Intel Xeon).", "r²SCAN single point, in the main cell, 17 runs: 20 to 56 s each on 8 vCPUs (AMD EPYC, Intel Xeon).", "r²SCAN relaxation, in the large cell: 31 s on 32 vCPUs (AMD EPYC).", "r²SCAN relaxation, in the large cell, 4 runs: 4 to 7 s each on one H100."]}